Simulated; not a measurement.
{"formula": "EuTe", "space_group": "Fm-3m", "property": "the elastic constants, and the bulk, shear and Young's moduli, in a hybrid", "method": {"name": "small strains in a hybrid, starting from the crystal as relaxed in HSEsol", "program": "dft", "run_in": "HSEsol", "as_run": ["The DFT code strained the relaxed crystal in HSEsol. Its stresses aren't corrected for its coarse k-mesh, since r²SCAN may not hold this insulator's state."], "in_general": "The crystal is strained slightly along each independent direction, in the hybrid that relaxed it and its own magnetic order. Each cell's atoms are relaxed on a coarse k-mesh, and r²SCAN's change of stress on a fine one corrects for that, except in a magnetic or correlated insulator, or where a strain nearly closes r²SCAN's gap. The moduli are Hill's means at 0 K. The DFT code relaxes the crystal and each strained cell's atoms, and gives the stresses. Our own scripts combine them and fit the constants."}, "caution": "Some of these results are doubtful; see the notes after them.", "values": {"bulk_modulus_in_GPa": 37, "shear_modulus_in_GPa": 25, "Young's_modulus_in_GPa": 61}, "structure": {"cell": {"a": 6.542}, "sites": [["Eu", "4a", 0, 0, 0], ["Te", "4b", 0.5, 0.5, 0.5]], "relaxed_in": "HSEsol", "starting_structure": "a measured one from the Crystallography Open Database"}, "notes_on_the_results": {"notes": ["The DFT code strained the relaxed crystal in HSEsol. Its stresses aren't corrected for its coarse k-mesh, since r²SCAN may not hold this insulator's state.", "Elastic constants in GPa (atoms relaxed under strains of about 1%, averaged over magnetic domains): C₁₁ = 95.5, C₁₂ = 8.4, C₄₄ = 16.5.", "A polycrystal, by Hill's mean: bulk modulus 37.4 GPa, shear modulus 24.6 GPa, Young's modulus 60.6 GPa, Poisson's ratio 0.23."]}, "run_times": {"this_calculation": ["HSEsol relaxation in a fixed cell for the elastic constants, 5 runs (4 atoms, 196 k-points, spin-polarised, 1 step): 2.8 to 8.3 min each on 16 vCPUs, summing to 24 min."]}}